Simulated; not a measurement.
{"formula": "CaY2SnC", "space_group": "P4/mmm", "property": "Bader charges", "method": {"name": "r²SCAN, with Bader's analysis of the density", "program": "our DFT code", "known_error": "In our tests on over 100 crystals, our DFT code's and VASP's mean charges of an element differed by 0.01 e in the median, and by about 0.3 e at most, in perchlorates, where our DFT code's match a calculation with all the electrons."}, "notes": ["A Bader charge is not an oxidation state: in a salt it's usually smaller, and in an alloy it also counts how the atoms share the space.", "Our own script averages the atoms' charges, and gives any maximum of the density on a bond between two like atoms of a non-metal or metalloid to those atoms.", "Electrons between the atoms, as in an electride, count as an atom's unless the density has a maximum there.", "The values leave out spin–orbit coupling."], "structure": {"cell": {"a": 4.905, "c": 4.937}, "sites": [["Ca", "1a", 0, 0, 0], ["Y", "2e", 0, 0.5, 0.5], ["Sn", "1c", 0.5, 0.5, 0], ["C", "1b", 0, 0, 0.5]], "relaxed_in": "r²SCAN", "starting_structure": "a calculated one from the Alexandria database"}, "values": {"mean_charges_e": {"Ca": 1.33, "Y": 1.65, "Sn": -2.3, "C": -2.34}, "mean_basin_volumes_Å3": {"Ca": 13.9, "Y": 17.3, "Sn": 49.5, "C": 20.8}}, "ground_state": {"method": "r²SCAN", "program": "our DFT code", "energy_above_hull_meV_per_atom": 22, "magnetic_order": "none"}, "run_times": {"this_property": ["Our DFT code, r²SCAN single point with Bader charges (5 atoms, 686 k-points): 9 s on 4 vCPUs (AMD EPYC)."]}}